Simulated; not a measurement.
{"material": "amorphous W₅₃Y₄₇", "nominal_atomic_percent": {"W": 53.0, "Y": 47.0}, "how_its_cells_were_made": "The learned potential PET-MAD-S 1.6 cooled 6 melts of about 100 atoms (starting temperature 2400 to 2700 K) at 19 to 21 K/ps, with its pressure corrected to DFT's, to 45% of their starting temperature, and then to 300 K in a few ps. VASP, in r²SCAN at one k-point, without spin, then relaxed each glass's atoms and volume at 0 K. So fast a quench leaves more disorder than a real glass has, and the composition may really crystallise or unmix.", "caution": "Some of these results are doubtful; see the notes after them.", "cell": "Number 1 of 6. One cell's values scatter about the glass's.", "atoms_in_the_cell": {"W": 52, "Y": 46}, "structure": {"method": "A learned potential's quench, relaxed in r²SCAN by VASP.", "cubic_cell_side_angstrom": 13.216, "positions_angstrom": {"W": [[12.56, 2.04, 12.73], [11.72, 5.1, 2.61], [8.5, 4.48, 7.11], [6.04, 7.41, 0.02], [9.39, 3.17, 9.03], [1.1, 5.84, 1.94], [0.33, 3.12, 1.88], [7.08, 3.77, 4.93], [1.33, 10.37, 0.67], [13.01, 12.09, 9.22], [1.04, 9.55, 5.2], [6.04, 5.91, 5.86], [2.59, 7.39, 10.36], [0.7, 10.11, 7.83], [3.82, 0.23, 5.35], [9.39, 3.7, 3.57], [3.59, 1.26, 2.99], [12.16, 3.83, 10.46], [6.04, 1.4, 4.76], [2.74, 3.9, 2.65], [4.94, 5.19, 3.58], [10.84, 2.74, 1.52], [12.09, 4.61, 13.0], [4.85, 8.49, 11.18], [7.93, 3.12, 1.32], [7.41, 5.18, 12.77], [1.94, 8.41, 2.26], [7.55, 7.39, 10.77], [7.23, 6.46, 8.16], [10.06, 5.86, 11.56], [2.12, 11.93, 6.68], [2.37, 12.13, 9.36], [12.94, 7.29, 3.77], [12.97, 9.75, 3.06], [7.87, 4.83, 10.09], [10.68, 11.28, 10.39], [2.51, 7.83, 12.87], [8.78, 7.71, 0.04], [10.28, 8.51, 11.14], [12.13, 12.76, 11.97], [8.28, 1.41, 3.29], [2.95, 12.38, 0.7], [11.38, 9.55, 8.7], [5.07, 4.44, 0.72], [0.63, 1.78, 10.59], [1.58, 12.7, 11.79], [2.85, 10.17, 11.71], [5.61, 2.79, 2.62], [3.04, 9.62, 9.2], [8.9, 8.95, 9.04], [9.78, 5.32, 0.93], [3.85, 6.53, 1.58]], "Y": [[7.36, 6.05, 2.53], [3.52, 1.74, 10.08], [8.76, 1.53, 6.33], [5.29, 8.32, 3.68], [1.17, 1.29, 7.65], [7.77, 10.26, 11.82], [9.31, 11.56, 7.53], [5.13, 12.83, 7.85], [11.75, 3.68, 7.34], [4.59, 9.91, 0.89], [7.86, 8.6, 5.97], [6.43, 11.75, 4.75], [4.89, 5.41, 11.02], [4.85, 12.19, 11.41], [2.74, 11.3, 3.48], [3.72, 3.39, 5.72], [12.49, 12.08, 5.93], [0.61, 7.2, 7.32], [6.13, 3.19, 8.07], [11.11, 1.02, 9.42], [10.06, 5.99, 5.18], [10.15, 8.11, 2.89], [0.15, 9.81, 11.02], [6.3, 2.43, 12.02], [6.25, 9.75, 8.79], [1.86, 4.76, 12.4], [1.69, 4.4, 8.92], [12.92, 6.65, 10.59], [9.94, 11.87, 3.69], [11.39, 8.99, 5.88], [9.44, 0.18, 0.44], [13.19, 13.04, 1.63], [11.01, 10.43, 0.37], [4.16, 6.68, 7.99], [11.39, 1.74, 4.21], [2.68, 6.65, 4.68], [1.24, 1.35, 4.41], [12.38, 7.56, 0.5], [7.79, 10.01, 1.92], [7.97, 0.18, 10.01], [10.3, 6.39, 8.62], [2.82, 1.97, 0.2], [3.95, 9.74, 6.35], [9.59, 2.92, 11.95], [6.04, 0.02, 1.52], [0.34, 4.5, 4.78]]}}, "density": {"method": "The volume that VASP's r²SCAN gave after the learned potential's quench.", "known_error": "Against 31 measured amorphous metals it was 3% high on average, and its root-mean-square error in a change was 9%.", "g_per_cm3": 9.82}, "resistivity": {"method": "Calculated by the Kubo–Greenwood formula, in r²SCAN without spin, by our plane-wave PAW DFT code, at 500 eV on a shifted 3×3×3 mesh. The formula's delta function is broadened to a half-width of 0.1 eV at 1/e of its height. The conductivity is averaged over the axes. The structure is VASP's relaxed one, with no thermal motion, so the temperature enters only by the Fermi function. Spin–orbit coupling, localisation beyond the cell, and a real sample's impurities, voids and surfaces are left out.", "known_error": "It narrowly missed our bar on 93 measured amorphous metals with under 40% of Mn, Fe and Co. It was about 10% low on average, and the root-mean-square error of the logarithm was 26% (32% among films), against 53% for one constant. By a split made afterwards, the 71 that are based on transition metals give 21% against 28%, with 83% of clearly different pairs in the right order, where our bar is 85%. All ten that measure over 300 µΩ cm came out at 0.4 to 0.7 of that. Only one of the 93 held nitrogen, and none was a boride or phosphide of an early transition metal.", "cautions": ["Some of these results are doubtful; see the notes after them."], "at_300_k_microohm_cm": 189.0, "at_other_broadenings_microohm_cm": {"0.05 eV": 196.0, "0.2 eV": 184.0, "0.4 eV": 177.0}, "notes_on_the_results": {"cautions": ["In this cell, the program found no broadening at which the conductivity is level at 300 K.", "Among the checked alloys that were calculated at 100 to 200 µΩ cm, one constant did as well as this method (22%), so a small difference from another such alloy may not be real."]}}, "density_of_states": {"method": "Our sums over the same levels, in r²SCAN without spin, by our plane-wave PAW DFT code, each broadened by exp(−x²/s²) with s = 0.15 eV, and counting both spins.", "known_error": "It wasn't checked against measurements. A measured Sommerfeld coefficient is larger than the bare one, by the electrons' coupling to vibrations and spins.", "at_the_fermi_level_per_ev_and_atom": 0.95}, "notes_on_the_results": {"caution": ["Some or all of this alloy's cells have partly unmixed, into domains about as wide as a cell. So the values can depend on the cell's size, and needn't be a uniform glass's."]}, "run_times": ["r²SCAN ground state and Kubo–Greenwood sums in our DFT code (98 atoms): 377 s on 16 vCPUs (AMD EPYC)."]}